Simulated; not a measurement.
{"formula": "PbVO3", "space_group": "Pm-3m", "property": "relaxed structure and formation energy", "method": {"name": "r²SCAN+U (U = 1 eV on V)", "program": "dft", "known_error": "On oxides and halides with a U in our tests, it missed measured formation enthalpies by 0.03 eV per atom and volumes by 1% on average. Its competing phases and elements may have used any of our builds. Put on one zero, their energies agreed within 0.13 meV per atom in nine of ten, but about one magnetic run in fifty ended in another state."}, "notes": ["A learned potential took the relaxation's first steps, and DFT finished it. No distortion of lower symmetry was looked for, except any that an order of spins or orbitals brings, so the crystal may be unstable against one.", "The values with spin–orbit coupling rest on a further run, with no atom moved and the spins started along c. All the others leave it out. In our tests on four compounds of Pb, formation energies lay 0.12 eV per atom below measured enthalpies on average without the coupling, and 0.03 below with it.", "The hull is built from a list of measured and predicted phases of these elements, in the same method. Most of those were relaxed by a learned potential and then loosely by DFT, which in a few left the potential's cell as it was.", "The energies of the metals with a U, and of O₂, F₂ and Cl₂, each have a shift that is fitted to measured formation enthalpies.", "The states at the Fermi level are averaged over about 0.1 eV.", "The formation energy is relative to fcc Pb, V's fitted energy and O₂'s fitted energy.", "A real form can lie above another if it is made at high pressure or temperature. DFT can also misrank two forms, as r²SCAN puts rutile above anatase, and hcp Co above bcc.", "r²SCAN+U can choose the wrong magnetic order, or give one to a crystal that really has none.", "A U can give moments to a compound with one d electron that really has none, as it does the metal SrVO₃, and VO₂, whose ions really pair."], "caution": "Some of these results are doubtful; see the notes after them.", "values": {"formation_energy_eV_per_atom": -1.989, "energy_above_hull_meV_per_atom": 90, "band_gap_eV": 0.0, "states_at_fermi_level_per_eV_per_atom": 0.3, "unenhanced_sommerfeld_coefficient_mJ_per_K2_per_mol_of_atoms": 0.7, "density_g_per_cm3": 8.72, "volume_Å3_per_atom": 11.66, "magnetic_order": "ferromagnetic", "kind_of_order_is_decided_in_this_method": true, "net_moment_μB_per_formula_unit": 1.0, "formation_energy_with_spin_orbit_eV_per_atom": -1.92, "band_gap_with_spin_orbit_eV": 0.0, "states_at_fermi_level_with_spin_orbit_per_eV_per_atom": 0.3, "dimensions_of_bonding": 3, "is_polar": false, "nearest_neighbours_Å": {"V–O": 1.94, "Pb–O": 2.74}, "neighbours": {"Pb": "12 O at 2.74 Å [PbO₁₂ cuboctahedron]", "V": "6 O at 1.94 Å [VO₆ octahedron]", "O": "2 V at 1.94 Å (180° apart) and 4 Pb at 2.74 Å"}, "shortest_distances_of_other_pairs_Å": {"Pb–V": 3.36, "Pb–Pb": 3.88, "V–V": 3.88}, "lowest_mixture_of_other_formulas": [{"formula": "Pb4V2O9", "space_group": "Pnma", "share_of_atoms": 0.75, "formation_energy_eV_per_atom": -1.933, "structure_is_from": "the Materials Project"}, {"formula": "V2O3", "space_group": "C2/c", "share_of_atoms": 0.25, "formation_energy_eV_per_atom": -2.517, "structure_is_from": "the Materials Project"}], "energy_above_that_mixture_meV_per_atom": 90}, "measured": ["Measured on VPbO3 (P4mm): volume 13.49 Å³/atom (293 K, diffraction).", "Measured on VPbO3 (P4mm): volume 13.45 Å³/atom (90 K, diffraction)."], "structure": {"cell": {"a": 3.877}, "sites": [["Pb", "1a", 0, 0, 0], ["V", "1b", 0.5, 0.5, 0.5], ["O", "3c", 0, 0.5, 0.5]], "relaxed_in": "r²SCAN+U (U = 1 eV on V)", "before_relaxation": {"source": "a calculated one from the Materials Project", "space_group": "Pm-3m", "cell": {"a": 3.933}, "sites": [["Pb", "1a", 0, 0, 0], ["V", "1b", 0.5, 0.5, 0.5], ["O", "3c", 0, 0.5, 0.5]]}}, "notes_on_the_results": {"notes": ["Through its 12 O, Pb shares faces with 6 Pb and 8 V, and corners with 12 Pb. Through its 6 O, V shares faces with 8 Pb, and corners with 6 V (V–O–V 180°).", "Another structure of this formula, a measured one (COD 4000425) in space group P4mm, lies 75 meV per atom below the crystal. That structure has a formation energy of −2.064 eV per atom and 13.7 Å³ per atom, and is listed with 5 atoms in its primitive cell. On its own mesh of k-points, that structure's gap is 1.7 eV in r²SCAN+U (a full calculation may find another magnetic order, and a gap that differs by about 1 eV).", "The relaxed crystal is itself among the listed phases, one from the Materials Project, and the Materials Project or the COD lists a sample in its space group.", "The V ions lie on a symmetry axis and, by a rough count from the net moment, may have their d level partly filled, and no run started from a Jahn–Teller distortion that alternates from ion to ion. So r²SCAN+U could have missed a gap that needs such a distortion, or an order of the orbitals or charges.", "Occupations of the d shells' natural orbitals, out of 1 for each spin, with U = 1 eV on V: V, majority 0.54 × 3, 0.31 × 2 and minority 0.28 × 2, 0.15 × 3.", "The electrons with a U may settle in several states, and this is the lowest that a search found in this cell.", "Its electrons could fill whole bands, but these overlap the next by at least 1.97 eV.", "The crystal comes out as a metal with its U, which suits insulators: a U favours moments, and an order of charges or orbitals that would open a gap can be missed."]}, "run_times": {"relaxation_and_ground_state": ["r²SCAN+U single point, 19 runs: from 4 s (5 atoms, 5×5×5 k-mesh, spin-polarised, light settings) to 25 s (10 atoms, 250 k-points, spin-polarised, light settings) on 4 vCPUs (AMD EPYC), summing to 2.6 min.", "r²SCAN+U single point, 3 runs (spin-polarised): from 11 s (20 atoms, 256 k-points, light settings) to 20 s (20 atoms, 512 k-points) on 16 vCPUs (AMD EPYC), summing to 42 s.", "r²SCAN+U search for the lowest filling of the orbitals, 3 runs (spin-polarised, light settings): from 2 s (5 atoms, 54 k-points) to 1.9 min (10 atoms, 32 k-points) on 4 vCPUs (AMD EPYC), summing to 2.5 min.", "r²SCAN+U relaxation (5 atoms, 686 k-points, spin-polarised, 5 steps): 14 s on 4 vCPUs (AMD EPYC).", "r²SCAN+U relaxation, 5 runs (spin-polarised): from 13 s (10 atoms, 384 k-points, 5 steps) to 22 s (10 atoms, 392 k-points, 6 steps) on 16 vCPUs (AMD EPYC), summing to 88 s.", "r²SCAN+U single point, 2 runs (spin-polarised, light settings): 6 s (5 atoms, 500 k-points) and 8 s (10 atoms, 6×6×6 k-mesh) on 4 vCPUs (AMD EPYC).", "r²SCAN+U single point with band energies, 2 runs (5 atoms, 2,048 k-points, spin-polarised): 7 s (bands at 5 k-points) and 11 s (bands at 140 k-points) on 4 vCPUs (AMD EPYC).", "r²SCAN+U single point with density of states (5 atoms, 500 k-points, 4,000-point k-mesh for the density of states, spin-polarised): 11 s on 4 vCPUs (AMD EPYC).", "r²SCAN+U+SOC single point with density of states (5 atoms, 500 k-points, 4,000-point k-mesh for the density of states): 28 s on 16 vCPUs (AMD EPYC).", "Together these used 66 vCPU-minutes."]}}